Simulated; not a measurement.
{"formula": "Re2P", "space_group": "Pnma", "property": "the elastic constants, and the bulk, shear and Young's moduli", "method": {"name": "small strains, starting from the crystal as relaxed in optB86b-vdW", "program": "VASP 6.6.1", "run_in": "optB86b-vdW", "as_run": ["VASP strained the relaxed crystal, in optB86b-vdW."], "in_general": "The cell is strained slightly along each independent direction, its atoms are relaxed, and the elastic constants are read from the stresses, in the ground state's own method and magnetic order. The moduli are Hill's means for a dense polycrystal at 0 K. They say how a perfect crystal gives at first, and nothing of when it yields or breaks. Our DFT code, VASP or ABINIT gives the forces and stresses, and our own scripts fit the constants to them. Outside our DFT code they also relax the atoms, and they correct VASP's stress for its cutoff."}, "notes": ["VASP strained the relaxed crystal, in optB86b-vdW."], "structure": {"cell": {"a": 5.552, "b": 2.947, "c": 10.072}, "sites": [["Re", "4c", 0.1461, 0.25, 0.2135], ["Re", "4c", 0.1738, 0.25, 0.9352], ["P", "4c", 0.0971, 0.25, 0.6023]], "relaxed_in": "optB86b-vdW", "starting_structure": "a measured one from the Crystallography Open Database"}, "values": {"bulk_modulus_in_GPa": 308, "shear_modulus_in_GPa": 188, "Young's_modulus_in_GPa": 469}, "notes_on_the_results": {"notes": ["Elastic constants in GPa (atoms relaxed under strains of about 2%, x along a and y in the plane of a and b): C₁₁ = 644, C₁₂ = 209, C₁₃ = 195, C₂₂ = 510, C₂₃ = 161, C₃₃ = 512, C₄₄ = 212, C₅₅ = 187, C₆₆ = 179.", "A polycrystal, by Hill's mean: bulk modulus 308 GPa, shear modulus 188 GPa, Young's modulus 469 GPa, Poisson's ratio 0.25."]}, "run_times": {"this_calculation": ["The learned potential PET-OMat, finite-difference Hessian to precondition DFT's relaxation, 6 runs (12 atoms): 9 to 12 s each on 4 vCPUs (AMD EPYC), summing to 66 s.", "VASP, optB86b-vdW relaxation in a fixed cell for the elastic constants, 6 runs (12 atoms, 1,254 k-points): from 23 min (3 steps) to 50 min (4 steps) on 16 vCPUs, summing to 3.3 h.", "Together these used 53 vCPU-hours."]}}